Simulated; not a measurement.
{"formula": "Hf2RhPt", "space_group": "Cmcm", "property": "Bader charges", "method": {"name": "r²SCAN, with Bader's analysis of the density", "program": "our DFT code", "known_error": "In our tests on over 100 crystals, our DFT code's and VASP's mean charges of an element differed by 0.01 e in the median, and by about 0.3 e at most, in perchlorates, where our DFT code's match a calculation with all the electrons."}, "notes": ["Sites are numbered by element in the order of the structure's list, and are given only where an element's atoms differ by 0.05 e or more.", "A Bader charge is not an oxidation state: in a salt it's usually smaller, and in an alloy it also counts how the atoms share the space.", "Our own script averages the atoms' charges, and gives any maximum of the density on a bond between two like atoms of a non-metal or metalloid to those atoms.", "Electrons between the atoms, as in an electride, count as an atom's unless the density has a maximum there.", "The values leave out spin–orbit coupling."], "values": {"mean_charges_e": {"Hf": 1.78, "Rh": -1.4, "Pt": -2.17}, "charges_of_unlike_sites_e": {"Hf1": 1.73, "Hf2": 1.84}, "mean_basin_volumes_Å3": {"Hf": 13.1, "Rh": 20.8, "Pt": 25.6}}, "structure": {"cell": {"a": 3.497, "b": 19.564, "c": 4.245}, "sites": [["Hf", "4c", 0, 0.0596, 0.25], ["Hf", "4c", 0, 0.806, 0.25], ["Rh", "4c", 0, 0.4433, 0.25], ["Pt", "4c", 0, 0.6671, 0.25]], "relaxed_in": "r²SCAN", "starting_structure": "a calculated one from the Open Quantum Materials Database"}, "ground_state": {"method": "r²SCAN", "program": "our DFT code", "energy_above_hull_meV_per_atom": 23, "magnetic_order": "none"}, "run_times": {"this_property": ["Our DFT code, r²SCAN single point with Bader charges (8 atoms, 640 k-points): 71 s on 4 vCPUs (Intel Xeon)."]}}